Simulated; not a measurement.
{"formula": "Ti5Al", "space_group": "Cmmm", "property": "electric field gradients and quadrupole couplings", "method": {"name": "r²SCAN", "program": "dft", "known_error": "In our tests on 74 crystals, none a known magnet or with a U, 83 quadrupole couplings lay typically 10% from the measured ones, but small ones can be far off, and in four salts with nearly degenerate d orbitals Fe's Mössbauer splittings were mostly 1.6 to 3 times too large."}, "notes": ["The gradients are for atoms at rest. Vzz is the tensor's principal value of largest size. A coupling is the size of eQVzz/h, for the isotope's tabulated quadrupole moment Q (Stone, IAEA, INDC(NDS)-0833, 2021). A site's number counts its element's sites in the structure's order.", "The gradients are those of the magnetic state, whose order, uneven filling of the orbitals or slight distortion can give a site a gradient or an asymmetry that the structure's symmetry forbids. Where it makes a site's atoms differ, the largest is given. An NQR line leaves out the hyperfine field of that order, which would split it."], "caution": "Some of these results are doubtful; see the notes after them.", "values": {"sites": {"Ti1": {"Vzz_1e21_V_per_m2": -2.19, "asymmetry": 0.17, "isotope": "49Ti", "quadrupole_coupling_size_MHz": 13.1, "highest_NQR_line_MHz": 2.8}, "Ti2": {"Vzz_1e21_V_per_m2": -0.87, "asymmetry": 0.22, "isotope": "49Ti", "quadrupole_coupling_size_MHz": 5.19, "highest_NQR_line_MHz": 1.11}, "Ti3": {"Vzz_1e21_V_per_m2": -0.56, "asymmetry": 0.41, "isotope": "49Ti", "quadrupole_coupling_size_MHz": 3.32, "highest_NQR_line_MHz": 0.699}, "Al": {"Vzz_1e21_V_per_m2": 0.74, "asymmetry": 0.06, "Vzz_axis": "along b", "isotope": "27Al", "quadrupole_coupling_size_MHz": 2.61, "highest_NQR_line_MHz": 0.782}}}, "structure": {"cell": {"a": 4.081, "b": 12.287, "c": 4.063}, "sites": [["Ti", "2a", 0, 0, 0], ["Ti", "4i", 0, 0.332, 0], ["Ti", "4j", 0, 0.1669, 0.5], ["Al", "2c", 0.5, 0, 0.5]], "relaxed_in": "r²SCAN", "starting_structure": "a calculated one from the Alexandria database"}, "ground_state": {"method": "r²SCAN", "program": "dft", "energy_above_hull_meV_per_atom": 38, "magnetic_order": "antiferromagnetic"}, "notes_on_the_results": {"notes": ["By Löwdin's projections, Al's p orbital along the axis of Vzz holds 0.95 electrons, and the two across it 0.97 each on average. These counts move charge from anions to cations, so they compare only between sites with like neighbours, and to about 0.03 electron. In our tests an imbalance of under 0.2 electron followed the gradient poorly.", "At Ti1, Ti2 and Ti3, a coarser mesh of k-points may change the gradient by up to a quarter, or by 0.04 × 10²¹ V/m² where it is small.", "The remaining notes are on the crystal's structure and ground state.", "Only some starts reach its moments, and DFT often gives such a metal moments that the real one lacks, so this one's may not be real."]}, "run_times": {"this_property": ["r²SCAN single point with electric field gradients, 2 runs (12 atoms, spin-polarised): 18 s (432 k-points) and 44 s (1,080 k-points) on 16 vCPUs (AMD EPYC).", "r²SCAN single point (12 atoms, 432 k-points, spin-polarised): 22 s on 16 vCPUs (AMD EPYC).", "Together these used 22 vCPU-minutes."]}}